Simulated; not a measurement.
{"formula": "Ba2CaSnSe4", "space_group": "P2/m", "property": "Mössbauer parameters", "of": {"nucleus": "119Sn"}, "method": {"name": "r²SCAN+rVV10", "program": "dft", "known_error": "In our tests its isomer shifts missed 27 measured ones by 0.12 mm/s on average, and its splittings were typically a quarter off, and too large for tin(II)."}, "notes": ["The parameters are for atoms at rest. Velocities are for the γ ray of 23.87 keV. The splitting has the sign of eQVzz, for the excited level's tabulated quadrupole moment Q of −132 mb (Stone, IAEA, INDC(NDS)-0833, 2021).", "The isomer shift is against CaSnO₃ or SnO₂, from the density at the nucleus by a straight line that is fitted to the measured shifts of 27 sites. How well it ranks similar crystals hasn't been tested.", "Spin–orbit coupling is left out, which can move the gradients at and beside Sn. In our tests it moved some heavy elements' by next to nothing, and Bi's in Bi₂Se₃ by over half.", "The remaining notes are on the crystal's structure and ground state.", "The gap in r²SCAN+rVV10 is typically 20 to 30% too narrow, by our tests."], "values": {"sites": {"Sn": {"isomer_shift_mm_per_s": 3.99, "quadrupole_splitting_mm_per_s": -0.03, "Vzz_1e21_V_per_m2": 0.35, "asymmetry": 0.17, "Vzz_axis": "at 46° to its shortest bond (to Se)"}}}, "structure": {"cell": {"a": 7.681, "b": 4.445, "c": 7.739, "beta": 109.38}, "sites": [["Ba", "1a", 0, 0, 0], ["Ba", "1f", 0, 0.5, 0.5], ["Ca", "1e", 0.5, 0.5, 0], ["Sn", "1g", 0.5, 0, 0.5], ["Se", "2m", 0.2748, 0, 0.7617], ["Se", "2n", 0.2724, 0.5, 0.2532]], "relaxed_in": "r²SCAN+rVV10", "starting_structure": "a calculated one from the Alexandria database"}, "ground_state": {"method": "r²SCAN+rVV10", "program": "dft", "energy_above_hull_meV_per_atom": 75, "magnetic_order": "none"}, "notes_on_the_results": {"notes": ["By Löwdin's projections, Sn's valence shell holds 1.92 s and 1.61 p electrons, of which the p orbital along the axis of Vzz holds 0.53 electrons, and the two across it 0.54 each on average. These counts move charge from anions to cations, so they compare only between sites with like neighbours, and to about 0.03 electron. In our tests an imbalance of under 0.2 electron followed the gradient poorly. In a few test crystals an s electron was worth about +3.6 mm/s of shift, and a p electron −0.4."]}, "run_times": {"this_property": ["r²SCAN+rVV10 single point with electric field gradients (8 atoms, 144 k-points): 25 s on 4 vCPUs (AMD EPYC).", "r²SCAN+rVV10 single point (8 atoms, 144 k-points): 28 s on 4 vCPUs (AMD EPYC).", "Together these used 3.5 vCPU-minutes."]}}